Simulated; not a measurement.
{"formula": "MgGa2", "space_group": "P6_3/mmc", "property": "electron–phonon coupling and superconductivity", "method": {"name": "An attempt at harmonic phonons and their coupling to the electrons by linear response in r²SCAN, without spin–orbit coupling", "program": "dft", "known_error": "In our tests, several metals that have been made had an imaginary phonon in PBEsol, and of the 48 that didn't, three had one in r²SCAN."}, "values": {"electron_phonon_coupling_lambda": null, "superconducting_temperature_K": null}, "structure": {"cell": {"a": 4.283, "c": 6.937}, "sites": [["Mg", "2b", 0, 0, 0.25], ["Ga", "4f", "1/3", "2/3", 0.0533]], "relaxed_in": "r²SCAN", "starting_structure": "a measured one from the Crystallography Open Database"}, "ground_state": {"method": "r²SCAN", "program": "dft", "energy_above_hull_meV_per_atom": 0, "magnetic_order": "none"}, "notes_on_the_results": {"notes": ["No value is given. In r²SCAN it has an imaginary harmonic phonon, of 2.3i meV at q = (0.5, 0, 0) in the reciprocal axes of the cell that is given, but the energy's curvature along that mode is only −0.07 eV/Å². That is small enough to be an error of the meshes or the functional. In that phonon, Ga has 64% of the atoms' mean square displacement and Mg 36%. That displacement is 100% in the plane of a and b. Of the mean square motion between Ga and its nearest neighbours (Ga and Mg), nearly all is across the bonds. There were 3 runs, in which the phonons' mesh, the k-points and the Fermi surface's mesh stood for supercells of the following widths. At 13, 39 and 103 Å, some phonons came out imaginary between the calculated wavevectors. At 17, 34 and 103 Å, a calculated phonon was imaginary, at 2.5i meV. At 17, 51 and 103 Å, a calculated phonon was imaginary, at 2.3i meV."]}, "run_times": {"this_property": ["r²SCAN single point, 2 runs (6 atoms): 6 s (108 k-points) and 11 s (1,008 k-points) on 4 vCPUs (AMD EPYC).", "r²SCAN relaxation (6 atoms, 486 k-points, 5 steps): 10 s on 4 vCPUs (AMD EPYC).", "r²SCAN relaxation (6 atoms, 1,008 k-points, 5 steps): 7 s on 16 vCPUs (AMD EPYC).", "r²SCAN DFPT electron–phonon coupling with its ground state, Boltzmann resistivity and Eliashberg equations, stopped early after an imaginary phonon, 3 runs (6 atoms): from 7.2 min (486 k-points, 18-point q-mesh) to 53 min (1,296 k-points, 48-point q-mesh) on 60 vCPUs, summing to 68 min.", "Together these used 68 vCPU-hours."]}}